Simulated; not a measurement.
{"formula": "Ta2N3", "space_group": "Pnma", "property": "vacancy", "of": {"defect": "Ta vacancy", "site": ["Ta", "4c", 0.021, 0.25, 0.1869], "charge": 0}, "method": {"name": "r²SCAN supercell, relaxed in a fixed cell", "program": "dft", "known_error": "In 25 pure metals the vacancy's energy was 0.3 eV from the measured one on average and up to 1.1 eV off; no alloy or metallic compound was checked, and of magnetic compounds only two oxides, whose O vacancies were 0.3 and 0.9 eV too high."}, "notes": ["It is in a supercell of 80 atoms that repeats every 10.1 Å.", "In the compound the chemical potential of Ta is at most its element's, and wherever it is lower, the vacancy costs less by as much.", "An element's sites are numbered in the order in which the structure lists them.", "The values leave out spin–orbit coupling."], "caution": "Some of these results are doubtful; see the notes after them.", "values": {"formation_energy_with_its_atom_put_in_its_element_eV": 4.83, "the_same_with_no_atom_moved_eV": 7.14, "element_as": "bcc Ta (space group Im-3m)", "change_of_net_moment_muB": 0.0}, "structure": {"cell": {"a": 8.19, "b": 2.981, "c": 8.148}, "sites": [["Ta", "4c", 0.021, 0.25, 0.1869], ["Ta", "4c", 0.1938, 0.25, 0.5051], ["N", "4c", 0.121, 0.25, 0.9515], ["N", "4c", 0.2802, 0.25, 0.1998], ["N", "4c", 0.4535, 0.25, 0.8747]], "relaxed_in": "r²SCAN", "starting_structure": "a calculated one from the Materials Cloud three-dimensional crystals database, as copied in the data set Massive Atomic Diversity"}, "ground_state": {"method": "r²SCAN", "program": "dft", "energy_above_hull_meV_per_atom": 55, "magnetic_order": "none"}, "notes_on_the_results": {"notes": ["Another defect let the crystal relax to a form that is 3 meV per atom lower, so the crystal may be unstable, though in a metal so small a gain may come from the sampling of k-points.", "Of the sites that DFT relaxed, the cheapest is Ta1.", "Relaxing moves the nearest atoms: 7 N by 0.03 to 0.14 Å outwards.", "The vacancy is set against the supercell relaxed without it, which lies 0.15 eV under the undistorted crystal. A learned potential (PET-OMat) gave DFT its first guesses, and found no other low minimum by pushing the atoms around this vacancy. Also relaxed: Ta2, 0.24 eV higher (its largest move is Ta's 0.22 Å). That comparison is only on the relaxation's coarser k-points."]}, "run_times": {"this_property": ["The learned potential PET-OMat, relaxations of a supercell with a vacancy (79 atoms, 2 defect positions): 83 s on 16 vCPUs (AMD EPYC).", "r²SCAN relaxation in a fixed cell, 3 runs (3×3×3 k-mesh): from 75 s (80 atoms, 7 steps) to 99 s (79 atoms, 8 steps) on 16 vCPUs (AMD EPYC), summing to 4.3 min.", "r²SCAN single point, 9 runs: from 20 s (20 atoms, 768 k-points) to 8.7 min (79 atoms, 192 k-points) on 16 vCPUs, summing to 21 min.", "r²SCAN single point (20 atoms, 108 k-points): 11 s on 4 vCPUs (AMD EPYC).", "Together these used 7.1 vCPU-hours.", "Its runs, timed or not, include those on the perfect crystal, but not any shared ones behind its element's energy."]}}